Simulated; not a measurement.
{"formula": "La6IrAu2", "space_group": "P2_1/c", "property": "Bader charges", "method": {"name": "r²SCAN, with Bader's analysis of the density", "program": "our DFT code", "known_error": "In our tests on over 100 crystals, our DFT code's and VASP's mean charges of an element differed by 0.01 e in the median, and by about 0.3 e at most, in perchlorates, where our DFT code's match a calculation with all the electrons."}, "notes": ["Sites are numbered by element in the order of the structure's list, and are given only where an element's atoms differ by 0.05 e or more.", "A Bader charge is not an oxidation state: in a salt it's usually smaller, and in an alloy it also counts how the atoms share the space.", "Our own script averages the atoms' charges, and gives any maximum of the density on a bond between two like atoms of a non-metal or metalloid to those atoms.", "The values leave out spin–orbit coupling."], "caution": "Some of these results are doubtful; see the notes after them.", "values": {"mean_charges_e": null}, "structure": {"cell": {"a": 7.16, "b": 7.623, "c": 12.49, "beta": 120.28}, "sites": [["La", "4e", 0.1063, 0.0383, 0.2538], ["La", "4e", 0.2468, 0.6834, 0.0712], ["La", "4e", 0.3738, 0.1933, 0.0634], ["Ir", "2a", 0, 0, 0], ["Au", "4e", 0.325, 0.1032, 0.7734]], "relaxed_in": "r²SCAN", "starting_structure": "a calculated one from the Alexandria database"}, "ground_state": {"method": "r²SCAN", "program": "our DFT code", "energy_above_hull_meV_per_atom": 41, "magnetic_order": "ferromagnetic", "kind_of_order_is_decided_in_this_method": false}, "notes_on_the_results": {"notes": ["A run for this analysis departs from the ground state's: a moment differs by 0.45 μB. So one of the two isn't converged, or they are in different states. For that reason its figures, which follow, don't count as the crystal's values.", "Bader charges, in e, as each element's mean: La +1.00, Ir −2.03 and Au −1.97.", "Where an element's atoms differ, their charges by site are: La1 +0.99, La2 +0.92 and La3 +1.07.", "The atoms' regions have mean volumes, in Å³, of: La 30.7, Ir 32.4 and Au 38.8.", "The remaining notes are on the crystal's structure and ground state.", "The magnetic order is undecided, since a rougher run with opposed spins, which are slight within the atomic spheres, ended near or below parallel spins and wasn't followed up. DFT often gives a metal weak moments that the real one lacks, so this one's may not be real."]}, "run_times": {"this_property": ["Our DFT code, r²SCAN single point with Bader charges (18 atoms, 168 k-points, spin-polarised): 5.0 min on 16 vCPUs (Intel Xeon)."]}}